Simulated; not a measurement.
{"formula": "Y6C2PSe3", "space_group": "C2/m", "property": "surface energy and work function", "of": {"face": "(2 0 -1)", "termination": "half a plane of Se, with 2 Y at 1.87 Å beneath it as cut"}, "method": {"name": "r²SCAN on a slab", "program": "dft", "known_error": "In our r²SCAN tests, work functions were 0.2 eV too low on average and up to 0.7 (37 faces of 16 crystals), and five elements' mean surface energies within 21% of measurement; compounds' are untested."}, "notes": ["The surface stress is rough: in our test on one face of a metal, it went from 0.8 to 1.9 N/m with the mesh and the thickness.", "The cut leaves half of one plane on each side, and a face that ends in a whole plane can have very different values.", "The cut breaks 23.2 Y–Se (2.84 to 3.00 Å) bonds per nm², for the two new faces together.", "The slab is bare and stoichiometric. A learned potential (PET-OMat) chose its cut and starting positions, from which r²SCAN relaxed it. A reconstruction may have been missed, and no other thickness was tried."], "values": {"surface_energy_J_per_m2": 1.28, "work_function_eV": 4.85, "tensile_surface_stress_averaged_over_directions_N_per_m": 0.4, "outer_atoms_move_out_from_slab_middle_A": {"Se": {"least": -0.18, "greatest": -0.05}}}, "structure": {"cell": {"a": 17.236, "b": 3.855, "c": 7.982, "beta": 105.36}, "sites": [["Y", "4i", 0.1675, 0, 0.1202], ["Y", "4i", 0.1783, 0, 0.5587], ["Y", "4i", 0.4825, 0, 0.7492], ["C", "4i", 0.3308, 0, 0.6634], ["P", "2a", 0, 0, 0], ["Se", "2c", 0, 0, 0.5], ["Se", "4i", 0.3372, 0, 0.1677]], "relaxed_in": "r²SCAN", "starting_structure": "a calculated one from the Alexandria database", "slab": {"atoms": 48, "thickness_A": 13.2, "surface_cell": {"a": 7.71, "b": 10.26, "gamma": 79.2}}}, "ground_state": {"method": "r²SCAN", "program": "dft", "energy_above_hull_meV_per_atom": 4, "magnetic_order": "none"}, "notes_on_the_results": {"notes": ["Another cut of this face gives 1.28 J/m²."]}, "run_times": {"this_property": ["The learned potential PET-OMat, first guess at the structure, which DFT may not use (12 atoms): 10 s on 4 vCPUs (AMD EPYC).", "The learned potential PET-OMat, screening and relaxations of candidate slabs, 3 runs (at most 112 atoms): from 34 s (1 face) to 2.8 min (16 faces) on 16 vCPUs (Intel Xeon), summing to 4.1 min.", "r²SCAN relaxation in a fixed cell, 5 runs (cell with vacuum): from 30 s (24 atoms, 50 k-points, 4 steps) to 62 s (48 atoms, 20 k-points, 5 steps) on 16 vCPUs (AMD EPYC), summing to 3.9 min.", "r²SCAN single point, 9 runs: from 25 s (12 atoms, 840 k-points) to 93 s (48 atoms, 48 k-points, cell with vacuum) on 16 vCPUs (AMD EPYC), summing to 8.4 min.", "Together these used 4.4 vCPU-hours.", "These runs were for 5 cuts of its faces together."]}}